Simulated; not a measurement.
{"formula": "Nd2MgRuO6", "space_group": "P2_1/c", "property": "Bader charges", "method": {"name": "r²SCAN, with Bader's analysis of the density", "program": "our DFT code", "known_error": "In our tests on ten compounds of lanthanides with 4f in the core, our DFT code's charge on the lanthanide was 0.03 to 0.08 e higher than VASP's, and no other element's differed by more."}, "notes": ["A Bader charge is not an oxidation state: in a salt it's usually smaller, and in an alloy it also counts how the atoms share the space.", "Our own script averages the atoms' charges, and gives any maximum of the density on a bond between two like atoms of a non-metal or metalloid to those atoms.", "The remaining notes are on the crystal's structure and ground state.", "Nd is calculated as trivalent, with its 4f electrons held in the core, so their moment and levels are left out. Its PAW file is pslibrary's, regenerated with an added f projector that was set by agreement with VASP.", "r²SCAN can choose the wrong magnetic order, or give one to a crystal that really has none."], "caution": "The crystal's structure or ground state is in some doubt; see the notes after the results.", "structure": {"cell": {"a": 5.47, "b": 5.692, "c": 9.437, "beta": 124.7}, "sites": [["Nd", "4e", 0.267, 0.0626, 0.7509], ["Mg", "2a", 0, 0, 0], ["Ru", "2d", 0.5, 0, 0.5], ["O", "4e", 0.1612, 0.0222, 0.2547], ["O", "4e", 0.2488, 0.6984, 0.0451], ["O", "4e", 0.3524, 0.2057, 0.0512]], "relaxed_in": "r²SCAN", "starting_structure": "a calculated one from the Open Quantum Materials Database"}, "values": {"mean_charges_e": {"Nd": 2.21, "Mg": 1.75, "Ru": 1.8, "O": -1.33}, "mean_basin_volumes_Å3": {"Nd": 15.8, "Mg": 4.4, "Ru": 10.4, "O": 12.4}}, "ground_state": {"method": "r²SCAN", "program": "our DFT code", "energy_above_hull_meV_per_atom": 0, "magnetic_order_without_4f_moments": "ferromagnetic", "kind_of_order_is_decided_in_this_method": false}, "notes_on_the_results": {"notes": ["The remaining notes are on the crystal's structure and ground state.", "The magnetic order is undecided, since the lowest states are too close to rank with confidence.", "Without a U, the gap in r²SCAN of a compound with moments on an open d shell can be several times too narrow.", "The ground state leaves out spin–orbit coupling, which is strong on Ru, and can change or remove the moments, and with them the order and any gap."]}, "run_times": {"this_property": ["Our DFT code, r²SCAN single point with Bader charges (20 atoms, 192 k-points, spin-polarised): 41 s on 16 vCPUs (AMD EPYC)."]}}